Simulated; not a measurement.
{"formula": "MnS2", "space_group": "Pa-3", "property": "relaxed structure and ground state", "method": {"name": "r²SCAN", "program": "VASP 6.6.1", "in_general": "The crystal is relaxed with density functional theory in VASP, a plane-wave PAW code, using r²SCAN, a meta-GGA functional, with spin. DFT starts from a learned potential's guess (PET-MAD or PET-OMat) where that lies near the starting structure, and from the starting structure too where the guess goes far. A few collinear magnetic orders are tried wherever a moment survives, and the relaxation keeps the starting symmetry unless such an order lowers it. All this is at 0 K, for perfectly ordered crystals, without zero-point energy, spin–orbit coupling, a Hubbard U or long-range dispersion forces. VASP gives the energies, forces and stresses, and our own optimiser moves the atoms and the cell, with the stress corrected for the finite cutoff."}, "values": {"volume_Å3_per_atom": 18.51, "density_g_per_cm3": 3.56, "formation_energy_eV_per_atom": -0.724, "cohesive_energy_eV_per_atom": 3.75, "band_gap_eV": 1.09, "least_direct_gap_eV": 1.3, "magnetic_order": "antiferromagnetic", "net_spin_moment_μB_per_formula_unit": 0.0, "largest_atomic_spin_moment_μB": 4.28}, "structure": {"cell": {"a": 6.056}, "sites": [["Mn", "4a", 0, 0, 0], ["S", "8c", 0.4004, 0.4004, 0.4004]], "relaxed_in": "r²SCAN", "starting_structure": "a measured one from the Crystallography Open Database", "before_relaxation": {"space_group": "Pa-3", "cell": {"a": 6.097}, "sites": [["Mn", "4a", 0, 0, 0], ["S", "8c", 0.4012, 0.4012, 0.4012]]}}, "measured": ["The calculation began from the structure of COD 9008044 (Zeitschrift fur Kristallographie 89 182 1934)."], "notes_on_the_results": {"notes": ["Relaxed MnS₂: space group Pa-3, 12 atoms in the primitive cell, 18.51 Å³ per atom, 3.56 g/cm³", "Neighbours: Mn has 6 S at 2.57 Å [MnS₆ octahedron, angles 87 to 93°]. S has 1 S at 2.09 Å and 3 Mn at 2.57 Å.", "Formation energy: −0.724 eV per atom, from antiferromagnetic δ-Mn (space group Im-3m, lower in r²SCAN than its usual form) and orthorhombic S₈ (space group Fddd).", "Cohesive energy: 3.75 eV per atom, from free atoms. The elements' own are Mn 3.23, S 2.93.", "Magnetism: antiferromagnetic, with no net moment. Spins are opposed in 2/3 of the Mn–Mn pairs at 4.28 Å and in 1/3 at 6.06 Å. The moments within atomic spheres, whose radii are about 0.4 of each atom's shortest bond and so grow with it, are Mn ±4.28 μB.", "This is the lowest state found from seven collinear starts. On the structure relaxed from parallel spins, rougher runs with fewer k-points give the states these energies in meV per Mn, by the share of Mn–Mn pairs that are opposed: this order (2/3 at 4.32 Å and 1/3 at 6.11 Å), −104; 2/3 at 4.32 Å and none at 6.11 Å, −101; half at 4.32 Å and all at 6.11 Å, −90; half at 4.32 Å and 2/3 at 6.11 Å, −86; parallel, 0. With each relaxed and with the full k-points, this state lies 114 meV per Mn below parallel spins. In the rougher runs, another order has nearly this one's energy, and a gap in r²SCAN that is about 0.3 eV narrower. The list leaves out further states, from −76 up.", "This order shifts atoms by up to 0.02 Å, which is averaged out in the structure above. Before that averaging, Mn has 6 S (2 at 2.55, 3 at 2.58 and 1 at 2.59 Å).", "Band gap (r²SCAN): 1.09 eV, indirect. The least direct gap is 1.30 eV. That is in the zone of the magnetic cell, which is twice as large as the crystal's primitive cell and folds its bands."]}, "run_times": {"this_calculation": ["The learned potential PET-OMat, first guess at the structure, which DFT may not use (12 atoms): 10 s on 4 vCPUs (Intel Xeon).", "VASP, r²SCAN single point, 8 runs (spin-polarised): from 2.3 min (12 atoms, 3×3×3 k-mesh, light settings) to 38 min (24 atoms, 32 k-points, light settings) on 4 vCPUs (AMD EPYC), summing to 72 min.", "VASP, r²SCAN single point, 7 runs (spin-polarised): from 3.8 min (24 atoms, 3×3×3 k-mesh, light settings) to 20 min (24 atoms, 64 k-points) on 16 vCPUs, summing to 62 min.", "The learned potential PET-OMat, finite-difference Hessian to precondition DFT's relaxation, 3 runs: from 9 s to 11 s (both of those: 12 atoms) on 4 vCPUs (Intel Xeon), summing to 30 s.", "VASP, r²SCAN relaxation, 3 runs (spin-polarised): from 5.8 min (12 atoms, 54 k-points, 3 steps) to 33 min (24 atoms, 18 k-points, 4 steps) on 16 vCPUs, summing to 46 min.", "VASP, r²SCAN single point with band energies (24 atoms, 64 k-points, bands at 146 k-points, spin-polarised): 71 min on 16 vCPUs (AMD EPYC).", "Together these used 53 vCPU-hours."]}}